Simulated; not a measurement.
{"formula": "ScNi4Ag", "space_group": "F-43m", "property": "Bader charges", "method": {"name": "r²SCAN, with Bader's analysis of the density", "program": "our DFT code", "known_error": "In our tests on over 100 crystals, our DFT code's and VASP's mean charges of an element differed by 0.01 e in the median, and by about 0.3 e at most, in perchlorates, where our DFT code's match a calculation with all the electrons."}, "notes": ["A Bader charge is not an oxidation state: in a salt it's usually smaller, and in an alloy it also counts how the atoms share the space.", "Our own script averages the atoms' charges, and gives any maximum of the density on a bond between two like atoms of a non-metal or metalloid to those atoms.", "Electrons between the atoms, as in an electride, count as an atom's unless the density has a maximum there."], "caution": "The crystal's structure or ground state is in some doubt; see the notes after the results.", "values": {"mean_charges_e": {"Sc": 1.62, "Ni": -0.34, "Ag": -0.28}, "mean_basin_volumes_Å3": {"Sc": 10.1, "Ni": 12.7, "Ag": 16.9}}, "structure": {"cell": {"a": 6.771}, "sites": [["Sc", "4a", 0, 0, 0], ["Ni", "16e", 0.6247, 0.6247, 0.6247], ["Ag", "4c", 0.25, 0.25, 0.25]], "relaxed_in": "r²SCAN", "starting_structure": "a calculated one from the Open Quantum Materials Database"}, "ground_state": {"method": "r²SCAN", "program": "our DFT code", "energy_above_hull_meV_per_atom": 1, "magnetic_order": "ferromagnetic"}, "notes_on_the_results": {"notes": ["The remaining notes are on the crystal's structure and ground state.", "DFT often gives a metal weak moments that the real one lacks, so this one's may not be real."]}, "run_times": {"this_property": ["Our DFT code, r²SCAN single point with Bader charges (6 atoms, 11×11×11 k-mesh, spin-polarised): 49 s on 4 vCPUs (AMD EPYC)."]}}